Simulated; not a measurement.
{"formula": "Sc3Ag4Ga2", "space_group": "C2/m", "property": "orbital make-up of the electronic states", "method": {"name": "r²SCAN, with Löwdin's projections of the states", "program": "our DFT code", "known_error": "In our tests on 61 crystals, our DFT code and VASP agreed within 0.05 eV on a centre and 1 point on a share nine times in ten, but another choice of orbitals often changes a share by 10 to 60% of itself, and typically moves a centre by 0.1 eV, or by 0.3 for an early metal's d and 0.7 for a metal's p."}, "notes": ["Our DFT code projects the states on free atoms' orbitals, made orthogonal by Löwdin's method, and our own script averages over energy, so counts and shares are approximate.", "A shell's centre is the mean energy of the middle 80% of its filled states, over all its element's atoms, and its marks are the means around their 10% and 90% points. Its count includes its share of the bonds, so a formally empty shell has one too.", "Energies are from the Fermi level, and states are counted down to −12 eV, or −17 for Sc 3d, Ga 4s and Ga 4p. A shell may have gaps between its marks, so its centre is a mean and needn't be a level. Weight in a distant band can pull a mark far out, and the centre too.", "Densities of states are of both spins, and are converged to about 5%, except beside narrow peaks and in dips. Those at the Fermi level are averaged over about 0.1 eV, so beside a steep edge they take in its tail.", "The rest of the states lies in shells that aren't named, such as most elements' outer s, or in no orbital, as between the atoms. Most metals' empty p shells aren't projected on, so their neighbours' counts and shares take in part of that weight.", "The d shell of Sc is wide enough to take in part of the neighbours' states, so its weight in the filled states and at the Fermi level can be too high."], "values": {"filled_shells": {"Sc 3d": {"electrons_per_atom": 1.8, "centre_eV": -1.86, "lower_mark_eV": -5.7, "upper_mark_eV": -0.2}, "Ag 4d": {"electrons_per_atom": 9.7, "centre_eV": -5.31, "lower_mark_eV": -6.1, "upper_mark_eV": -4.3}, "Ga 4s": {"electrons_per_atom": 1.4, "centre_eV": -6.65, "lower_mark_eV": -8.3, "upper_mark_eV": -2.4}, "Ga 4p": {"electrons_per_atom": 2.9, "centre_eV": -2.53, "lower_mark_eV": -5.8, "upper_mark_eV": -0.5}}, "states_at_the_fermi_level_per_eV_per_atom": 0.59, "mean_states_per_eV_per_atom_in_ranges_from_the_fermi_level": {"−1.5 to 0 eV": 0.53, "−0.3 to 0 eV": 0.49, "0 to 0.3 eV": 0.72, "0 to 1.5 eV": 0.66}, "shares_at_the_fermi_level_percent": {"Sc 3d": 59, "Ga 4p": 19, "Ag 4d": 6, "Ga 4s": 1, "the rest": 15}, "states_at_the_fermi_level_per_eV_per_atom_of_its_element": {"Sc 3d": 1.04, "Ag 4d": 0.077, "Ga 4s": 0.024, "Ga 4p": 0.5}}, "structure": {"cell": {"a": 10.097, "b": 4.512, "c": 8.481, "beta": 119.64}, "sites": [["Sc", "2a", 0, 0, 0], ["Sc", "4i", 0.3362, 0, 0.3309], ["Ag", "4i", 0.0651, 0, 0.3928], ["Ag", "4i", 0.2848, 0, 0.9416], ["Ga", "4i", 0.387, 0, 0.7177]], "relaxed_in": "r²SCAN", "starting_structure": "a calculated one from the Alexandria database"}, "ground_state": {"method": "r²SCAN", "program": "our DFT code", "energy_above_hull_meV_per_atom": 67, "magnetic_order": "none"}, "repeats": [{"of": "the analysis of the shells", "report": ["Our own script projected VASP's r²SCAN states of our DFT code's structure on free atoms' orbitals, made orthogonal by Löwdin's method, so counts and shares are approximate.", "Filled states per atom, of the shells that this analysis covers, with their centre, and in brackets their mean energies around the 10% and the 90% mark: Sc 3d, 1.8 electrons at −1.86 eV (−5.75 to −0.23); Ag 4d, 9.7 electrons at −5.30 eV (−6.10 to −4.26); Ga 4s, 1.3 electrons at −6.64 eV (−8.31 to −2.35); Ga 4p, 2.9 electrons at −2.53 eV (−5.76 to −0.50).", "Energies are from the Fermi level, and states are counted down to −12 eV, or −17 for Sc 3d, Ga 4s and Ga 4p. A shell may have gaps between its marks, and a little weight in a distant band can pull either one far out. The d shell of Sc is wide enough to take in part of its neighbours' states, so its count can be too high."]}, {"of": "the analysis of the Fermi level", "report": ["Our own script projected VASP's r²SCAN states of our DFT code's structure on free atoms' orbitals, made orthogonal by Löwdin's method, so counts and shares are approximate.", "States at the Fermi level, per eV and per atom of each element: Sc 3d 1.063, Ag 4d 0.079, Ga 4s 0.024 and Ga 4p 0.515. So the states there are 59% Sc 3d, 6% Ag 4d, 1% Ga 4s, 19% Ga 4p and 15% in other orbitals. The d shell of Sc is wide enough to take in part of its neighbours' states, so its share can be too high.", "All the states, of both spins, per eV and atom: 0.597 at the Fermi level. Below it they average 0.490 over 0.3 eV and 0.529 over 1.5 eV, and above it 0.722 and 0.655.", "Within 1.5 eV of the Fermi level, and averaged over about 0.1 eV, that density is highest (0.89) at +0.70 eV. It is lowest (0.37) at the lower end of that range."]}], "notes_on_the_results": {"notes": ["Within 1.5 eV of the Fermi level the density of states, per eV and atom and averaged over about 0.1 eV, is highest (0.89) at +0.70 eV. Within 1.5 eV of the Fermi level it is lowest (0.37) at the lower end of that range."]}, "run_times": {"this_property": ["Our DFT code, r²SCAN single point with density of states (9 atoms, 9×9×9 k-mesh, 16×16×16 k-mesh for the density of states): 70 s on 16 vCPUs (Intel Xeon)."]}}